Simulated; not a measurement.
{"formula": "TiTaC", "space_group": "P3m1", "property": "plasma frequency and Fermi velocity", "method": {"name": "r²SCAN", "program": "The DFT code and BoltzTraP2 26.3.1", "known_error": "In our tests on 28 metals, its plasma frequencies missed the measured ones by 13% in the median and were mostly too high, most of all in the magnets Fe and FeSn, at 1.7 and 2.6 times the measured."}, "notes": ["BoltzTraP2 interpolated the bands from 606 irreducible k-points. The sums over the Fermi surface are at 300 K, without spin–orbit coupling. The plasma frequency is Drude's, unscreened. All electrons are taken to have one mean free path λ, which isn't calculated. Correlations that make electrons heavier are left out.", "These are the figures of the magnetic order that is given, and can change much with that order."], "caution": "The crystal's structure or ground state is in some doubt; see the notes after the results.", "values": {"plasma_frequency_eV": 3.89, "rms_fermi_velocity_1e5_m_per_s": 3.49, "resistivity_times_mean_free_path_1e-16_ohm_m2": 12.1, "lowest_plasma_frequency_eV": 3.86, "highest_plasma_frequency_eV": 3.91, "resistivity_times_mean_free_path_along_best_axis_1e-16_ohm_m2": 12.0, "resistivity_times_mean_free_path_along_worst_axis_1e-16_ohm_m2": 12.4, "spin_polarisation_of_current_percent": -5}, "structure": {"cell": {"a": 3.074, "c": 4.918}, "sites": [["Ti", "1a", 0, 0, 0], ["Ta", "1b", "1/3", "2/3", 0.4974], ["C", "1c", "2/3", "1/3", 0.2412]], "relaxed_in": "r²SCAN", "starting_structure": "a calculated one from the Alexandria database"}, "ground_state": {"method": "r²SCAN", "program": "dft", "energy_above_hull_meV_per_atom": 51, "magnetic_order": "ferromagnetic", "kind_of_order_is_decided_in_this_method": false}, "notes_on_the_results": {"notes": ["The plasma frequency is 3.91 eV in the ab plane and 3.86 along c, with a root mean square of 3.89.", "The resistivity times λ is 12.0 × 10⁻¹⁶ Ω m² in the ab plane and 12.4 along c, with a harmonic mean of 12.1.", "The mean plasma frequency is 2.68 eV for the majority spin and 2.82 eV for the minority spin, which add in squares. In these sums the two spins have 0.20 and 0.43 states per eV and atom, with root-mean-square velocities of 4.24 and 3.07 × 10⁵ m/s. With one relaxation time, the current's spin polarisation is 5%, in favour of the minority spin.", "The remaining notes are on the crystal's structure and ground state.", "The magnetic order is undecided, since a rougher run with opposed spins, which are slight within the atomic spheres, ended near or below parallel spins and wasn't followed up. DFT often gives a metal weak moments that the real one lacks, so this one's may not be real."]}, "run_times": {"this_property": ["r²SCAN single point with band energies, 3 runs (3 atoms, 6,561 k-points, spin-polarised): from 14 s (bands at 238 k-points) to 28 s (bands at 320 k-points) on 16 vCPUs, summing to 57 s.", "BoltzTraP2, band interpolation and Boltzmann transport, 2 runs (3 atoms): 6 s (4 bands, 238 irreducible k-points) and 8 s (5 bands, 606 irreducible k-points) on 4 vCPUs (AMD EPYC).", "Together these used 16 vCPU-minutes."]}}